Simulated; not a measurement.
{"formula": "PdVSe4", "space_group": "C2/m", "property": "one free layer's structure and bands, and the energy to peel it off the crystal", "method": {"name": "r²SCAN+rVV10", "program": "dft", "known_error": "Layers with moments or a Hubbard U are all but untested against measurement, and in our tests of r²SCAN+rVV10 on others its exfoliation energies lay within the wide scatter of measurements for three crystals and 35% under the one measurement for a fourth, and of gapless layers only graphene has been compared, whose work function it put 0.3 eV too low."}, "notes": ["Energies are for each Å² that the layer has in the crystal.", "The layer's values leave out spin–orbit coupling.", "The free layer keeps the order of spins that it has within the crystal, though the crystal as a whole is antiferromagnetic, and no other was tried.", "r²SCAN can give a metal moments that the real one lacks, so the layer's may be false, and so may the bands that it has with them.", "The shortest contact between the crystal's layers is Se–Se.", "The layer was relaxed with about 14 Å of vacuum between its images, keeping its symmetry, and wasn't tested for distortions or unstable vibrations. Its cell is converged to about 0.3% by its stress, with any steps made between relaxations in fixed cells.", "The space group and the ground state are the bulk crystal's, as are the sizes of the errors in the later notes, though their warnings about the method hold for the layer too.", "The remaining notes are on the crystal's structure and ground state.", "Without a U, r²SCAN+rVV10 can turn an insulating sulfide or selenide with moments into a metal, as r²SCAN did GaV₄S₈ in our tests, though most such metals had no gap in HSE06 either.", "r²SCAN+rVV10 can give a metal moments that are too large, or that the real one lacks, and can choose the wrong order."], "values": {"exfoliation_energy_meV_per_Å2": 25.8, "exfoliation_energy_meV_per_atom": 96, "layer_band_gap_eV": 0.0, "layer_states_at_fermi_level_per_eV_per_atom": 0.29, "layer_work_function_eV": 5.56, "layer_magnetic_order": "ferromagnetic", "layer_net_moment_μB_per_formula_unit": 1.19, "layer_thickness_between_outermost_nuclei_Å": 2.95, "layer_strain_when_freed_percent": {"least": -2.8, "greatest": -1.7}, "layer_spacing_in_the_crystal_Å": 5.5, "shortest_contact_between_layers_Å": 3.35}, "structure": {"free_layer": {"layer_group_in_its_standard_setting": "p2/m11", "cell": {"a": 3.48, "b": 6.147, "gamma": 90.0}, "columns": ["element", "x", "y", "height_Å", "moment_within_its_sphere_μB"], "atoms": [["Pd", 0.0, 0.0, 0.0, 0.08], ["V", 0.5, 0.5, 0.0, 1.35], ["Se", 0.0, 0.6678, -1.473, -0.12], ["Se", 0.5, 0.1678, -1.472, -0.04], ["Se", 0.5, 0.8322, 1.472, -0.04], ["Se", 0.0, 0.3322, 1.473, -0.12]], "relaxed_in": "r²SCAN+rVV10"}, "bulk_crystal": {"cell": {"a": 12.733, "b": 3.539, "c": 6.325, "beta": 120.18}, "sites": [["Pd", "2a", 0, 0, 0], ["V", "2d", 0, 0.5, 0.5], ["Se", "4i", 0.1281, 0, 0.4613], ["Se", "4i", 0.3706, 0, 0.04]], "relaxed_in": "r²SCAN+rVV10", "starting_structure": "a calculated one from the Alexandria database"}}, "ground_state": {"method": "r²SCAN+rVV10", "program": "dft", "energy_above_hull_meV_per_atom": 52, "magnetic_order": "antiferromagnetic"}, "run_times": {"this_property": ["r²SCAN+rVV10 single point, 11 runs (spin-polarised): from 10 s (6 atoms, 144 k-points, cell with vacuum) to 7.5 min (12 atoms, 864 k-points) on 16 vCPUs, summing to 27 min.", "r²SCAN+rVV10 relaxation in a fixed cell, 5 runs (6 atoms, 144 k-points, spin-polarised, cell with vacuum, 4 steps): 13 to 33 s each on 16 vCPUs, summing to 1.9 min.", "r²SCAN+rVV10 single point with band energies (6 atoms, 144 k-points, bands at 182 k-points, spin-polarised, cell with vacuum): 27 s on 16 vCPUs (Intel Xeon).", "Together these used 7.9 vCPU-hours."]}}